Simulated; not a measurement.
{"formula": "HfNiAl2", "space_group": "P4/mmm", "property": "plasma frequency and Fermi velocity", "method": {"name": "r²SCAN", "program": "The DFT code and BoltzTraP2 26.3.1", "known_error": "In our tests on 28 metals, its plasma frequencies missed the measured ones by 13% in the median and were mostly too high, most of all in the magnets Fe and FeSn, at 1.7 and 2.6 times the measured."}, "notes": ["BoltzTraP2 interpolated the bands from 312 irreducible k-points. The sums over the Fermi surface are at 300 K, without spin–orbit coupling. The plasma frequency is Drude's, unscreened. All electrons are taken to have one mean free path λ, which isn't calculated. Correlations that make electrons heavier are left out."], "values": {"plasma_frequency_eV": 5.11, "rms_fermi_velocity_1e5_m_per_s": 6.28, "resistivity_times_mean_free_path_1e-16_ohm_m2": 12.2, "lowest_plasma_frequency_eV": 4.82, "highest_plasma_frequency_eV": 5.25, "resistivity_times_mean_free_path_along_best_axis_1e-16_ohm_m2": 11.1, "resistivity_times_mean_free_path_along_worst_axis_1e-16_ohm_m2": 15.2}, "structure": {"cell": {"a": 2.939, "c": 6.957}, "sites": [["Hf", "1a", 0, 0, 0], ["Ni", "1b", 0, 0, 0.5], ["Al", "2h", 0.5, 0.5, 0.2999]], "relaxed_in": "r²SCAN", "starting_structure": "a calculated one from the Alexandria database"}, "ground_state": {"method": "r²SCAN", "program": "dft", "energy_above_hull_meV_per_atom": 100, "magnetic_order": "none"}, "notes_on_the_results": {"notes": ["The plasma frequency is 5.25 eV in the ab plane and 4.82 along c, with a root mean square of 5.11. On their own k-mesh, these sums have 0.38 states per eV and atom at the Fermi level.", "The resistivity times λ is 11.1 × 10⁻¹⁶ Ω m² in the ab plane and 15.2 along c, with a harmonic mean of 12.2.", "The remaining notes are on the crystal's structure and ground state.", "Another structure of this formula, one from Alexandria in space group Cmcm, lies 80 meV per atom below the crystal."]}, "run_times": {"this_property": ["r²SCAN single point with band energies, 3 runs (4 atoms, 726 k-points): from 8 s (bands at 126 k-points) to 9 s (bands at 320 k-points) on 4 vCPUs (Intel Xeon), summing to 25 s.", "BoltzTraP2, band interpolation and Boltzmann transport, 2 runs (4 atoms, 3 bands): 8 s (126 irreducible k-points) and 8 s (312 irreducible k-points) on 4 vCPUs.", "Together these used 2.7 vCPU-minutes."]}}